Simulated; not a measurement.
{"formula": "SrZnOTe", "space_group": "P6_3mc", "property": "infrared spectrum", "method": {"name": "r²SCAN, from the harmonic vibrations at Γ and the Born charges", "program": "dft", "known_error": "In our tests of r²SCAN on 200 measured infrared and Raman lines of 41 crystals, half of the frequencies were within 1.6% and nine in ten within 7%, soft ones worst, but no intensity was compared with a measurement."}, "notes": ["By symmetry, the optical modes are 4E2, seen in Raman spectra alone; 3A1 + 3E1, seen in both Raman and infrared spectra; and 4B1, seen in neither.", "Only a few kinds of bond are examined in naming a mode's motion, so it may also stretch others.", "The lines are at their harmonic, transverse frequencies. Stability away from Γ wasn't calculated. Intensities are areas, averaged over directions and for a mole of the formula as it's written. A relative one has the largest as 100, and is null where symmetry forbids the line. Brackets give the direction of the field that is absorbed. Only the main shares of the kinetic energy are given.", "The values leave out spin–orbit coupling.", "The remaining notes are on the crystal's structure and ground state.", "The gap of an oxide of Zn, Cd, In or tetravalent Sn in r²SCAN is often half the real one.", "With spin–orbit coupling a gap in r²SCAN is usually too narrow, so it needn't be nearer the real one than the gap without."], "structure": {"cell": {"a": 4.185, "c": 12.374}, "sites": [["Sr", "2b", "1/3", "2/3", 0], ["Zn", "2a", 0, 0, 0.1993], ["O", "2a", 0, 0, 0.0463], ["Te", "2b", "1/3", "2/3", 0.2878]], "relaxed_in": "r²SCAN", "starting_structure": "a calculated one, made by putting other elements into a structure from the Materials Project or the Crystallography Open Database and relaxing it with the learned potential PET-OMat"}, "values": {"infrared_active_lines": 6, "strongest_line_cm-1": 288, "its_intensity_km_per_mol": 736, "total_intensity_km_per_mol": 1628, "highest_polar_longitudinal_frequency_cm-1": 583, "lines": [{"frequency_cm-1": 42, "symmetry": "E2", "relative_intensity": null, "raman_active": true, "kinetic_energy": "Te 49%, Zn 26%, Sr 20%"}, {"frequency_cm-1": 71, "symmetry": "E2", "relative_intensity": null, "raman_active": true, "kinetic_energy": "Sr 69%, Te 20%"}, {"frequency_cm-1": 79, "symmetry": "B1", "relative_intensity": null, "raman_active": false, "kinetic_energy": "Te 52%, Zn 29%"}, {"frequency_cm-1": 83, "symmetry": "E1 (⊥ c)", "relative_intensity": 3, "raman_active": true, "kinetic_energy": "Sr 60%, Te 27%"}, {"frequency_cm-1": 117, "symmetry": "A1 (∥ c)", "relative_intensity": 14, "raman_active": true, "kinetic_energy": "Sr 60%, Te 40%"}, {"frequency_cm-1": 123, "symmetry": "B1", "relative_intensity": null, "raman_active": false, "kinetic_energy": "Sr 62%, Te 33%"}, {"frequency_cm-1": 155, "symmetry": "E1 (⊥ c)", "relative_intensity": 29, "raman_active": true, "kinetic_energy": "Zn 70%, Te 30%", "motion": "shifts ZnO groups"}, {"frequency_cm-1": 155, "symmetry": "E2", "relative_intensity": null, "raman_active": true, "kinetic_energy": "Zn 69%, Te 31%", "motion": "shifts ZnO groups"}, {"frequency_cm-1": 182, "symmetry": "A1 (∥ c)", "relative_intensity": 1, "raman_active": true, "kinetic_energy": "Zn 64%, Te 17%", "motion": "shifts ZnO groups"}, {"frequency_cm-1": 190, "symmetry": "B1", "relative_intensity": null, "raman_active": false, "kinetic_energy": "Zn 56%, Sr 24%, Te 15%", "motion": "shifts ZnO groups"}, {"frequency_cm-1": 288, "symmetry": "E1 (⊥ c)", "relative_intensity": 100, "raman_active": true, "kinetic_energy": "O 90%", "motion": "turns ZnO groups"}, {"frequency_cm-1": 291, "symmetry": "E2", "relative_intensity": null, "raman_active": true, "kinetic_energy": "O 90%", "motion": "turns ZnO groups"}, {"frequency_cm-1": 522, "symmetry": "A1 (∥ c)", "relative_intensity": 74, "raman_active": true, "kinetic_energy": "O 86%", "motion": "stretches Zn–O"}, {"frequency_cm-1": 584, "symmetry": "B1", "relative_intensity": null, "raman_active": false, "kinetic_energy": "O 87%", "motion": "stretches Zn–O"}]}, "ground_state": {"method": "r²SCAN", "program": "dft", "energy_above_hull_meV_per_atom": 12, "magnetic_order": "none"}, "notes_on_the_results": {"notes": ["The Born charges, as means over directions and each element's atoms, are 2.55 for Sr, 1.98 for Zn, −2.47 for O and −2.05 for Te. A line's dipole needn't follow from the mean Born charges, since their principal values run from −2.34 to −1.47 for Te."]}, "run_times": {"this_property": ["r²SCAN DFPT Γ-point phonons, permittivity and Born charges with their ground state (8 atoms, 147 k-points, 243-point k-mesh for the density and further k-points of its own for the field's response): 52 s on 16 vCPUs (AMD EPYC)."]}}